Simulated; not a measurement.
{"formula": "NpF4", "space_group": "C2/c", "property": "magnetic ordering temperature, exchange couplings and magnons", "method": {"name": "r²SCAN+U (U = 1 eV on Np) fit to collinear orders' energies, with a classical Monte Carlo", "program": "The DFT code and UppASD 6.0.2", "known_error": "Our tests had too few crystals with such spins to give its error."}, "notes": ["These values belong to the calculated collinear order, which may well not be the real one, and another order would have others.", "The couplings are from the energies of collinear orders, with the relaxed crystal held. 23 runs were made, in cells of up to 60 atoms. The k-meshes have 12 to 24 points.", "The Curie–Weiss temperature is much rougher than an ordering temperature, and can have the wrong sign where couplings compete.", "With the same couplings, quantum spins S would have mean-field and Curie–Weiss temperatures (S + 1)/S times as large as these classical ones.", "With a U the couplings and magnons may still be too strong. Classical spins order too low, which can hide that in the temperature.", "An element's sites are numbered as they come in the structure.", "The remaining notes are on the crystal's structure and ground state.", "The ground state's moments on neptunium are the spins alone, without the orbital moments that spin–orbit coupling brings. The real moments on neptunium, and their order, may be quite different, or they may vanish.", "With spin–orbit coupling a gap in r²SCAN+U is usually too narrow, so it needn't be nearer the real one than the gap without.", "r²SCAN+U can choose the wrong magnetic order, or give one to a crystal that really has none."], "caution": "The crystal's structure or ground state is in some doubt; see the notes after the results.", "structure": {"cell": {"a": 12.696, "b": 10.828, "c": 8.333, "beta": 126.67}, "sites": [["Np", "4e", 0, 0.2151, 0.25], ["Np", "8f", 0.2059, 0.4277, 0.8314], ["F", "4c", 0.25, 0.25, 0], ["F", "4e", 0, 0.6016, 0.25], ["F", "8f", 0.1067, 0.2943, 0.5722], ["F", "8f", 0.1202, 0.0557, 0.4544], ["F", "8f", 0.1214, 0.3781, 0.2891], ["F", "8f", 0.1223, 0.1512, 0.1488], ["F", "8f", 0.2104, 0.4693, 0.1057]], "relaxed_in": "r²SCAN+U (U = 1 eV on Np)", "starting_structure": "a calculated one from the Materials Project"}, "values": {"neel_temperature_K": null}, "ground_state": {"method": "r²SCAN+U", "program": "dft", "energy_above_hull_meV_per_atom": 0, "magnetic_order": "antiferromagnetic", "kind_of_order_is_decided_in_this_method": false}, "notes_on_the_results": {"notes": ["Because of the f moments of Np, none of the figures below is given as a value.", "They are fitted to E = −Σ J e·e over pairs of unit vectors, so a positive J favours parallel spins. There are 16 couplings, out to 6.5 Å, which take in those of longer bonds. Of the couplings, 4 are too small to tell from none, and taken as none. The fit misses the energies by 0.01 meV per spin, where those energies span 1.8 meV per spin. The spins are Np1 3.0 and Np2 3.0 μB, by the orders' net moments. Spin–orbit coupling is left out, and the functional describes the f moments of Np badly, so what follows may be far from the truth.", "The chief couplings in meV, each with the first atom's number of such neighbours and how their spins lie: Np2–Np2 −0.58 (2 at 4.45 Å, opposed), −0.28 (1 at 4.49 Å, opposed), −0.18 (1 at 4.55 Å, parallel), −0.04 (1 at 5.08 Å, opposed), +0.02 (2 at 5.85 Å, parallel); Np1–Np2 −0.15 (2 at 4.45 Å, opposed), +0.48 (2 at 4.49 Å, parallel), −0.29 (2 at 4.49 Å, opposed), −0.24 (2 at 4.53 Å, parallel), +0.01 (2 at 5.93 Å, parallel), +0.01 (2 at 6.39 Å, opposed); Np1–Np1 −0.02 (2 at 5.16 Å, opposed).", "All of one atom's couplings add up to: Np1 +1.39, Np2 +2.02 meV. In such a sum each counts as positive where it favours this order. In the model, parallel spins lie 1.6 meV per spin above this order, with the structure held.", "Cooled in UppASD, the model ends in a spiral or canted state, 0.03 meV per spin below this order. That gain is 2.8% of the cooled state's energy. In that state the Np1–Np2 pairs at 4.49 Å that are opposed in this order have a mean cosine of −0.55, and the Np1–Np2 pairs at 4.53 Å that are parallel in this order have a mean cosine of +0.23.", "In a classical Monte Carlo (UppASD) the cooled state orders at 3.6 K, against 7.4 K in mean field. That state isn't the collinear order that was calculated. The Curie–Weiss temperature is −5.1 K for these classical spins.", "The remaining notes are on the crystal's structure and ground state.", "The magnetic order is undecided, since the lowest states are too close to rank with confidence."]}, "run_times": {"this_property": ["r²SCAN+U single point, 23 runs (spin-polarised): from 60 s (30 atoms, 24 k-points) to 5.7 min (60 atoms, 12 k-points) on 16 vCPUs (AMD EPYC), summing to 66 min.", "UppASD, classical Heisenberg Monte Carlo temperature scan with the model's ground state (6 spins and 40 couplings per cell, supercells of some thousands of spins): 25 s on 16 vCPUs (AMD EPYC).", "Together these used 18 vCPU-hours."]}}